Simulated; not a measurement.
{"formula": "Pt6AuIn", "space_group": "P4/mmm", "property": "plasma frequency and Fermi velocity", "method": {"name": "r²SCAN", "program": "The DFT code and BoltzTraP2 26.3.1", "known_error": "In our tests on 28 metals, its plasma frequencies missed the measured ones by 13% in the median and were mostly too high, most of all in the magnets Fe and FeSn, at 1.7 and 2.6 times the measured."}, "notes": ["BoltzTraP2 interpolated the bands from 2465 irreducible k-points. The sums over the Fermi surface are at 300 K, without spin–orbit coupling. The plasma frequency is Drude's, unscreened. All electrons are taken to have one mean free path λ, which isn't calculated. Correlations that make electrons heavier are left out."], "structure": {"cell": {"a": 3.99, "c": 8.032}, "sites": [["Pt", "1a", 0, 0, 0], ["Pt", "1b", 0, 0, 0.5], ["Pt", "4i", 0, 0.5, 0.2507], ["Au", "1c", 0.5, 0.5, 0], ["In", "1d", 0.5, 0.5, 0.5]], "relaxed_in": "r²SCAN", "starting_structure": "a calculated one from the Alexandria database"}, "values": {"plasma_frequency_eV": 5.69, "rms_fermi_velocity_1e5_m_per_s": 4.55, "resistivity_times_mean_free_path_1e-16_ohm_m2": 7.59, "lowest_plasma_frequency_eV": 5.59, "highest_plasma_frequency_eV": 5.74, "resistivity_times_mean_free_path_along_best_axis_1e-16_ohm_m2": 7.52, "resistivity_times_mean_free_path_along_worst_axis_1e-16_ohm_m2": 7.62}, "ground_state": {"method": "r²SCAN", "program": "dft", "energy_above_hull_meV_per_atom": 36, "magnetic_order": "none"}, "notes_on_the_results": {"notes": ["The plasma frequency is 5.74 eV in the ab plane and 5.59 along c, with a root mean square of 5.69. On their own k-mesh, these sums have 0.96 states per eV and atom at the Fermi level.", "The resistivity times λ is 7.62 × 10⁻¹⁶ Ω m² in the ab plane and 7.52 along c, with a harmonic mean of 7.59."]}, "run_times": {"this_property": ["r²SCAN single point with band energies, 2 runs (8 atoms, 384 k-points): 19 s (bands at 65 k-points) and 23 s (bands at 164 k-points) on 4 vCPUs (Intel Xeon).", "r²SCAN single point with band energies, 9 runs (8 atoms, 384 k-points): from 12 s (bands at 369 k-points) to 27 s (bands at 320 k-points) on 16 vCPUs (Intel Xeon), summing to 3.0 min.", "BoltzTraP2, band interpolation and Boltzmann transport, 5 runs (8 atoms): from 7 s (8 bands, 65 irreducible k-points) to 54 s (9 bands, 2,465 irreducible k-points) on 4 vCPUs (AMD EPYC), summing to 92 s.", "Together these used 57 vCPU-minutes."]}}